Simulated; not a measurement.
{"formula": "RbCeMgBr6", "space_group": "P-31c", "property": "refractive index and optical absorption", "method": {"name": "r²SCAN+U by independent particles, moved to HSE06's gap, without excitons, local fields, phonons or spin–orbit coupling", "program": "dft", "known_error": "We have no test on magnets, and in our tests on 54 other crystals with direct gaps over 1.2 eV, it missed the refractive index measured below the gap by 3% on average."}, "notes": ["Spin–orbit coupling, which is left out, splits a partly filled f shell, and may change the gap and this spectrum markedly.", "The onsets share the error of HSE06's gap. We have no test on such magnets, and in our tests on 44 magnetic insulators of 3d metals HSE06 missed the measured gap by 0.7 eV on average.", "The remaining notes are on the crystal's structure and ground state.", "In our tests on UO₂, CeO₂ and CeF₃, the gap in r²SCAN+U was about 1 to 3 eV too narrow (against the measured gaps in Chen and Kaltsoyannis, J. Phys. Chem. C 126, 11426, 2022; Lukens et al., Chemical Science, 2023; and Itoh et al., Journal of Luminescence, 2009).", "r²SCAN+U can choose the wrong magnetic order, or give one to a crystal that really has none."], "caution": "Some of these results are doubtful; see the notes after them.", "values": {"refractive_index_at_long_wavelengths": 1.61, "electronic_permittivity": 2.61, "refractive_index_at_589_nm": 1.63, "refractive_index_at_589_nm_by_polarisation": {"across c": 1.64, "along c": 1.62}, "birefringence_at_long_wavelengths": 0.023, "birefringence_at_589_nm": 0.025, "abbe_number": 50, "onset_of_direct_absorption_at_1_per_μm_eV": 6.15, "onset_above_band_gap_eV": 1.35, "onset_of_direct_absorption_at_10_per_μm_eV": 7.16, "direct_absorption_at_589_nm_per_μm": 0, "efficiency_of_an_ideal_solar_cell_0.5_μm_thick_by_direct_absorption_percent": 0.0}, "structure": {"cell": {"a": 7.298, "c": 14.984}, "sites": [["Rb", "2b", 0, 0, 0], ["Ce", "2c", "1/3", "2/3", 0.25], ["Mg", "2d", "2/3", "1/3", 0.25], ["Br", "12i", 0.0238, 0.3806, 0.6437]], "relaxed_in": "r²SCAN+U (U = 1 eV on Ce)", "starting_structure": "a calculated one from the Alexandria database"}, "ground_state": {"method": "r²SCAN+U", "program": "dft", "energy_above_hull_meV_per_atom": 32, "magnetic_order": "ferromagnetic", "kind_of_order_is_decided_in_this_method": false}, "notes_on_the_results": {"notes": ["Every transition is moved up by 2.67 eV, which makes the least direct gap 4.81 eV, as in HSE06. That is also its band gap.", "The transition across r²SCAN+U's least direct gap, at M, is forbidden or nearly so: its Kane energy 2|p|²/m is under 0.01 eV. The first transition at that point whose mean Kane energy is 1 eV or more lies 3.00 eV higher.", "Direct absorption that is under 1 per μm, but can still matter in a thick piece, begins at the least direct gap of 4.81 eV.", "The polarisations' onsets lie close together: their spread, from where one reaches 1 per μm to where all do, is 0.02 eV.", "Up to 12 eV, the mean ε₂, smoothed by 0.1 eV, has peaks of 0.37 at 6.5 eV, 2.6 at 8.3 eV, 4.8 at 10.0 eV and 3.9 at 11.4 eV.", "The shift exceeds the gap that it corrects, so the strength of the absorption near the edge is uncertain. Where that absorption is strong, the index is uncertain too, even at long wavelengths. In a magnet one shift for all transitions is crude, and those within an ion's own shell, which colour many such crystals, are missing. r²SCAN+U misplaces the f levels of Ce, so the transitions from or to them are unreliable.", "The remaining notes are on the crystal's structure and ground state.", "The magnetic order is undecided, since the lowest states are too close to rank with confidence. The spins lie 7.3 Å or more apart and hardly couple, so they would be paramagnetic at all but the lowest temperatures."]}, "run_times": {"this_property": ["HSE06 single point with band energies (18 atoms, 12 k-points, bands at 3 k-points, spin-polarised): 7.5 min on 16 vCPUs (Intel Xeon).", "r²SCAN+U single point with independent-particle optics, 2 runs (18 atoms, 75 k-points, spin-polarised): 70 s (1 k-point for the optics, 63 empty bands) and 12 min (140 empty bands, k·p interpolation between the k-points) on 16 vCPUs (Intel Xeon).", "Together these used 5.6 vCPU-hours."]}}